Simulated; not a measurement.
{"formula": "Ta3Nb3Au", "space_group": "P-1", "property": "Bader charges", "method": {"name": "r²SCAN, with Bader's analysis of the density", "program": "our DFT code", "known_error": "In our tests on over 100 crystals, our DFT code's and VASP's mean charges of an element differed by 0.01 e in the median, and by about 0.3 e at most, in perchlorates, where our DFT code's match a calculation with all the electrons."}, "notes": ["Sites are numbered by element in the order of the structure's list, and are given only where an element's atoms differ by 0.05 e or more.", "A Bader charge is not an oxidation state: in a salt it's usually smaller, and in an alloy it also counts how the atoms share the space.", "Our own script averages the atoms' charges, and gives any maximum of the density on a bond between two like atoms of a non-metal or metalloid to those atoms.", "Electrons between the atoms, as in an electride, count as an atom's unless the density has a maximum there.", "The values leave out spin–orbit coupling."], "structure": {"cell": {"a": 5.729, "b": 7.118, "c": 7.191, "alpha": 118.2, "beta": 98.66, "gamma": 97.08}, "sites": [["Ta", "2i", 0.05, 0.2885, 0.4343], ["Ta", "2i", 0.2415, 0.9925, 0.9974], ["Ta", "2i", 0.3823, 0.1493, 0.7247], ["Nb", "2i", 0.1085, 0.8572, 0.2854], ["Nb", "2i", 0.177, 0.423, 0.1384], ["Nb", "2i", 0.3209, 0.5745, 0.8597], ["Au", "2i", 0.4576, 0.724, 0.5746]], "relaxed_in": "r²SCAN", "starting_structure": "a calculated one from the Alexandria database"}, "values": {"mean_charges_e": {"Ta": 0.26, "Nb": 0.23, "Au": -1.48}, "charges_of_unlike_sites_e": {"Ta1": 0.33, "Ta2": 0.18, "Ta3": 0.28, "Nb1": 0.17, "Nb2": 0.32, "Nb3": 0.21}, "mean_basin_volumes_Å3": {"Ta": 17.4, "Nb": 16.7, "Au": 22.2}}, "ground_state": {"method": "r²SCAN", "program": "our DFT code", "energy_above_hull_meV_per_atom": 50, "magnetic_order": "none"}, "run_times": {"this_property": ["Our DFT code, r²SCAN single point with Bader charges (14 atoms, 378 k-points): 44 s on 16 vCPUs (AMD EPYC)."]}}